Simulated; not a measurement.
{"formula": "PdB2S4O16", "space_group": "P-1", "property": "quasiparticle band gap", "method": {"name": "G₀W₀ from r²SCAN, without phonons or spin–orbit coupling, but for the values that name the coupling", "program": "dft", "known_error": "In our tests on nine compounds of Fe, Co, Ni, Ru or Pt without moments, whose gaps are under 3 eV, G₀W₀ from r²SCAN missed the measured gap by 0.25 eV on average, and was usually too wide."}, "notes": ["For the gap with spin–orbit coupling, each band edge is moved as the coupling moves it in r²SCAN.", "Excitons absorb light below this gap: by some tens of meV in a covalent semiconductor, by up to several tenths of an eV in an oxide, and by 1 to 4 eV where molecular ions or separate groups, such as NO₂⁻ or VO₄³⁻, hold them.", "The DFT code gives the quasiparticle levels, and our own scripts extrapolate them in plane waves and k-points and interpolate them onto a denser mesh of k-points.", "Coordinates of k are in the reciprocal axes of the conventional cell."], "caution": "Some of these results are doubtful; see the notes after them.", "structure": {"cell": {"a": 5.294, "b": 7.163, "c": 7.909, "alpha": 73.63, "beta": 78.81, "gamma": 92.91}, "sites": [["Pd", "1a", 0, 0, 0], ["B", "2i", 0.1022, 0.2787, 0.4781], ["S", "2i", 0.0754, 0.4266, 0.7605], ["S", "2i", 0.2669, 1.0117, 0.3128], ["O", "2i", 0.0639, 0.0832, 0.2145], ["O", "2i", 0.1158, 0.4369, 0.3119], ["O", "2i", 0.1074, 0.7366, 0.109], ["O", "2i", 0.168, 0.8069, 0.4468], ["O", "2i", 0.2147, 0.3568, 0.6038], ["O", "2i", 0.2818, 0.1398, 0.4364], ["O", "2i", 0.2648, 0.5151, 0.8257], ["O", "2i", 0.5152, 1.0035, 0.2128]], "relaxed_in": "r²SCAN+rVV10", "starting_structure": "a guess, made by putting other elements into another crystal's structure, and relaxing or resizing it with learned potentials"}, "values": {"band_gap_eV": 4.82, "gap_type": "direct, or nearly so", "valence_top_at": "zone-boundary point k = (0.5, 0, 0.5)", "conduction_bottom_at": "zone-boundary point k = (0.5, 0, 0.5)", "least_direct_gap_eV": 4.82, "numerical_error_eV": 0.06, "quasiparticle_weight_at_valence_top": 0.78, "quasiparticle_weight_at_conduction_bottom": 0.78, "gap_between_the_same_states_in_r²SCAN_eV": 1.81, "gap_between_the_same_states_with_bare_exchange_eV": 13.4, "band_gap_with_spin_orbit_eV": 4.79, "least_direct_gap_with_spin_orbit_eV": 4.79}, "ground_state": {"method": "r²SCAN+rVV10", "program": "dft", "energy_above_hull_meV_per_atom": 6, "band_gap_eV": 1.81, "magnetic_order": "none"}, "notes_on_the_results": {"notes": ["G₀W₀ starts from r²SCAN without rVV10, whose gap on this structure is 1.81 eV.", "Other k-points, in another valley or along a flat band, lie so near an edge in energy that whether the gap is direct is too close to tell. Taken at face value, the valence band is 0.02 eV lower at the zone-boundary point k = (0.5, 0.5, 0.5) than at the zone-boundary point k = (0.5, 0, 0.5), and the conduction band is about as high at the zone-boundary point k = (0, 0, 0.5) as at the zone-boundary point k = (0.5, 0, 0.5).", "On 24 k-points, with the screening and the empty bands cut off at 100 eV, G₀W₀'s gap is an unconverged 4.76 eV. Extrapolating the mesh, from 12 and 24 points, changes that by −0.02 eV. Extrapolating the basis, by runs with harder PAW files and cutoffs of up to 260 eV on a coarser mesh, and by a remainder that is fitted to higher cutoffs in small cells, changes it by +0.08 eV. The numerical error is about ±0.06 eV, mostly from the basis.", "G₀W₀ more than doubles r²SCAN's gap, so it depends more than usual on that start. In our tests on 14 such crystals, a start from HSE06 gave 0.1 to 1.3 eV more, with a median of 0.45."]}, "run_times": {"this_property": ["G₀W₀@r²SCAN quasiparticle energies with their ground state, 4 runs (23 atoms): from 12 s (2 k-points, 709 bands, 100 eV screening cutoff) to 21 s (2 k-points, 1,422 bands, 165 eV screening cutoff) on 4 vCPUs, summing to 73 s.", "G₀W₀@r²SCAN quasiparticle energies with their ground state, 2 runs (23 atoms): 25 s (24 k-points, 709 bands, 100 eV screening cutoff) and 25 s (2 k-points, 2,743 bands, 260 eV screening cutoff) on 16 vCPUs.", "r²SCAN+rVV10 single point with band energies (23 atoms, 45 k-points, bands at 14 k-points): 8 s on 16 vCPUs (Intel Xeon).", "r²SCAN single point (23 atoms, 45 k-points): 16 s on 4 vCPUs (AMD EPYC).", "r²SCAN single point (23 atoms, 144 k-points): 11 s on 16 vCPUs (AMD EPYC).", "r²SCAN single point with band energies, 2 runs (23 atoms, 45 k-points): 11 s (bands at 60 k-points) and 16 s (bands at 149 k-points) on 16 vCPUs (AMD EPYC).", "r²SCAN+SOC single point with band energies (23 atoms, 45 k-points, with a search for the band edges over many further k-points): 18 s on 16 vCPUs (AMD EPYC).", "Together these used 36 vCPU-minutes."]}}